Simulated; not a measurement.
{"formula": "CaC2", "space_group": "I4/mmm", "property": "point defect", "of": {"defect": "P on C's site"}, "method": {"name": "HSE06 supercell at one k-point, with the atoms held where r²SCAN left them after a search in PBEsol, and corrected for its size", "program": "VASP 6.6.1, with our DFT code for the band gap and the permittivities, and pydefect 0.10.1 for the correction"}, "notes": ["Charges from +1 to −1 were calculated, in a supercell of 48 atoms whose images lie 10.0 Å apart. There, at one mean-value k-point, away from Γ, VASP relaxed nine defect structures with PBEsol, and then, with r²SCAN, the best at each charge that the defect held. A relaxation stops, often at its first step in the second functional, once it is predicted to gain under 4 meV more in the first or 8 meV in the second, and that gain is counted. One that runs out of steps may have up to 50 meV left. The size correction (after Kumagai and Oba) uses a static permittivity of 7.4 to 10.3 by axis.", "Only the nearest neighbours are listed, so longer bonds may be left out.", "The remaining notes are on the crystal's structure and ground state.", "The gap in r²SCAN is typically 20 to 30% too narrow, by our tests."], "caution": "Some of these results are doubtful; see the notes after them.", "values": {"host_band_gap_eV": 2.61, "stable_charges": [1, 0], "transition_levels": [{"charges": "+1/0", "above_valence_band_eV": null, "below_conduction_band_eV": null}]}, "structure": {"cell": {"a": 3.866, "c": 6.393}, "sites": [["Ca", "2a", 0, 0, 0], ["C", "4e", 0, 0, 0.4021]], "relaxed_in": "r²SCAN", "starting_structure": "a calculated one from the Materials Project"}, "ground_state": {"method": "r²SCAN", "program": "our DFT code", "energy_above_hull_meV_per_atom": 94, "magnetic_order": "none"}, "notes_on_the_results": {"notes": ["VASP then ran HSE06 on two of the defect's structures and on the perfect cell, with the atoms held. Those are the states that were stable in r²SCAN or might become so, and the hybrid hasn't tested any other charge. The valence-band top is the perfect cell's highest level, moved by r²SCAN's step from its k-point to the true top, and the gap of 2.6 eV is HSE06's by our DFT code.", "A carrier is widely spread in the hybrid. In so small a cell its exchange with itself and the size correction then make its level too deep, so that isn't settled.", "As the Fermi level rises through the gap, the defect's charge goes from +1 to 0. (+1/0) isn't settled, and came out 2.24 eV above the valence-band top and 0.37 eV below the conduction-band bottom. No negative state was found to be stable in the gap.", "Counting from the valence-band top, the study from r²SCAN's energies, in the same gap, has (+1/0) shallow, about 0.072 eV from the conduction-band bottom by a hydrogen-like model.", "At a charge of +1, it has 1 C at 1.57 Å, where C had 1 C at 1.25 Å, and lies 0.6 Å off the site, and one Ca atom has moved 0.7 Å away from the defect's site. At a charge of 0, with one unpaired electron, it has 1 C at 1.59 Å, where C had 1 C at 1.25 Å, and lies 0.5 Å off the site.", "At a charge of 0 a carrier has a wide orbital, which in so small a cell gains up to 0.17 eV too much by exchange with itself, so it may be bound that much less.", "At a charge of −1 the extra electrons spread widely from each of the search's usual starting structures that settled in PBEsol, whose conduction band lies too low. So three distorted starting structures were relaxed again at a k-point where that band lies 0.73 eV higher. None gave a settled structure with those electrons localised in the gap. A DX centre isn't ruled out.", "HSE06 often makes so wide a gap too narrow, by a few tenths of an eV or, in the widest, by over 2 eV, so levels may lie further from one edge or both than is given, and one just inside the true gap may be missed.", "Another form of this crystal is 4 meV per atom lower, so this one may be unstable to a distortion that this supercell can't hold."], "on_the_method": {"known_error": "Twenty donors' levels were 0.13 eV from measured ones on average, but the eight deeper than 0.1 eV were 0.3 off and the worst 1.2."}}, "run_times": {"this_property": ["Our DFT code, r²SCAN single point (3 atoms, 200 k-points): 4 s on 4 vCPUs (AMD EPYC).", "Our DFT code, HSE06 single point with band energies (3 atoms, 6×6×6 k-mesh, bands at 3 k-points): 11 s on 16 vCPUs (AMD EPYC).", "Our DFT code, r²SCAN single point with band energies (3 atoms, 432 k-points, bands at 4 k-points): 4 s on 4 vCPUs (AMD EPYC).", "Our DFT code, r²SCAN DFPT Γ-point phonons, permittivity and Born charges with their ground state (3 atoms, 7×7×7 k-mesh, further k-points of its own for the field's response): 14 s on 4 vCPUs (AMD EPYC).", "pydefect, finite-size charge corrections, 9 runs: 2 to 3 s each on 4 vCPUs (AMD EPYC), summing to 20 s.", "Its runs, timed or not, include those on the perfect crystal, and the semilocal search for the defect's structures."]}}